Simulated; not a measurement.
{"formula": "KNiAsO4", "space_group": "R-3", "property": "electric field gradients and quadrupole couplings", "method": {"name": "r²SCAN+U (U = 2.4 eV on Ni)", "program": "our DFT code", "known_error": "In our tests on 74 crystals, none a known magnet or with a U, 83 quadrupole couplings lay typically 10% from the measured ones, but small ones can be far off, and in four salts with nearly degenerate d orbitals Fe's Mössbauer splittings were mostly 1.6 to 3 times too large."}, "notes": ["The gradients are for atoms at rest. Vzz is the tensor's principal value of largest size. A coupling is the size of eQVzz/h, for the isotope's tabulated quadrupole moment Q (Stone, IAEA, INDC(NDS)-0833, 2021). A site's number counts its element's sites in the structure's order.", "The gradient at Ni is less sure than the known error says. In our repeats of gradients over 0.3 × 10²¹ V/m² that passed our other checks, our DFT code's and VASP's sizes differed by over a quarter at 17 of 48 sites of Ni and 12 of 44 of Ir, against 4% of all others.", "The gradients are those of the magnetic state, whose order, uneven filling of the orbitals or slight distortion can give a site a gradient or an asymmetry that the structure's symmetry forbids. Where it makes a site's atoms differ, the largest is given. An NQR line leaves out the hyperfine field of that order, which would split it.", "The remaining notes are on the crystal's structure and ground state.", "In our tests on oxides of divalent Mn or Ni, the gap in r²SCAN with a U was mostly too narrow, by up to 1.8 eV.", "r²SCAN+U can choose the wrong magnetic order, or give one to a crystal that really has none."], "structure": {"cell": {"a": 4.993, "c": 28.644}, "sites": [["K", "6c", 0, 0, 0.2112], ["Ni", "6c", 0, 0, 0.3347], ["As", "6c", 0, 0, 0.0606], ["O", "6c", 0, 0, 0.1189], ["O", "18f", 0.0052, 0.3441, 0.6249]], "relaxed_in": "r²SCAN+U (U = 2.4 eV on Ni)", "starting_structure": "a calculated one from the Materials Project"}, "values": {"sites": {"K": {"Vzz_1e21_V_per_m2": -1.85, "asymmetry": 0.0, "isotope": "39K", "quadrupole_coupling_size_MHz": 2.7, "highest_NQR_line_MHz": 1.35}, "Ni": {"Vzz_1e21_V_per_m2": -0.069, "asymmetry": 0.06, "isotope": "61Ni", "quadrupole_coupling_size_MHz": 0.271, "highest_NQR_line_MHz": 0.136}, "As": {"Vzz_1e21_V_per_m2": -6.02, "asymmetry": 0.0, "Vzz_axis": "along c (towards a neighbouring O)", "isotope": "75As", "quadrupole_coupling_size_MHz": 45.3, "highest_NQR_line_MHz": 22.6}, "O1": {"Vzz_1e21_V_per_m2": 13.0, "asymmetry": 0.0, "isotope": "17O", "quadrupole_coupling_size_MHz": 8.02, "highest_NQR_line_MHz": 2.41}, "O2": {"Vzz_1e21_V_per_m2": 13.3, "asymmetry": 0.25, "isotope": "17O", "quadrupole_coupling_size_MHz": 8.26, "highest_NQR_line_MHz": 2.45}}}, "ground_state": {"method": "r²SCAN+U", "program": "our DFT code", "energy_above_hull_meV_per_atom": 0, "magnetic_order": "antiferromagnetic"}, "notes_on_the_results": {"notes": ["By Löwdin's projections, As's p orbital along the axis of Vzz holds 0.69 electrons, and the two across it 0.68 each on average. These counts move charge from anions to cations, so they compare only between sites with like neighbours, and to about 0.03 electron. In our tests an imbalance of under 0.2 electron followed the gradient poorly."]}, "run_times": {"this_property": ["Our DFT code, r²SCAN+U single point with electric field gradients (28 atoms, 128 k-points, spin-polarised): 51 s on 16 vCPUs (AMD EPYC).", "Our DFT code, r²SCAN+U single point (28 atoms, 128 k-points, spin-polarised): 76 s on 16 vCPUs (AMD EPYC).", "Together these used 34 vCPU-minutes."]}}